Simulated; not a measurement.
{"material": "amorphous Si₀.₈Ga₀.₂O₁.₉ on GaN", "family": "amorphous insulators on GaN and silicon carbide", "design": {"channel": "GaN", "host": "Si", "guest": "Ga", "share": 0.2, "nitrogen": 0}, "what": "one periodic stack of amorphous Si₀.₈Ga₀.₂O₁.₉ and GaN(0001), with two interfaces", "formula": "Ga128H18N120O85Si32", "method": "Quenched from the melt with the learned potential PET-MAD, and partly relaxed in r²SCAN with the channel's inner planes held. The barriers use this stack's line-up, HSE06 edges for the channel, and dielectric-dependent PBE0 edges for the vibrating glass. The channel is two mirrored halves, whose backs are capped with hydrogen and face each other across a gap.", "check_against_measurements": {"summary": "Barriers for holes were compared with 18 photoemission values from three groups, mostly of simple oxides on GaN. A change of insulator within one group's values was 0.63 eV off, against 1.03 eV for predicting no change, but among the metal oxides alone it was hardly better than predicting no change. Barriers for electrons failed the same check (1.6 eV off, no better than no change), and oxynitrides, the interface's own dipole and the other properties are unchecked.", "properties": {"barrier for holes": {"bar": "missed, with an error in a change of 0.63 eV, where 0.5 was allowed and predicting no change gives 1.03", "least_change_taken_as_resolved": "0.65 eV"}}, "failed": {"barrier for electrons": "an error in a change of 1.63 eV, against a bar of 0.50 and 1.60 for predicting no change"}}, "known_limit": "Against 12 measured cases on GaN and SiC, ten of this method's conduction edges were within about 0.8 eV, as often high as low. MgO's was about 3 eV too low, and that of an oxide of Al and Ti 1.5 eV too high. So a change in the barrier for electrons between insulators was no better than predicting none.", "caveats": ["By our own rule, a cell is partly crystallised if its cations' strongest Bragg peak is over half a perfect crystal's. Glassy ones have 0.15 to 0.4 of it, and some lie between.", "The hybrid's gaps of these glasses can miss those of real films by about 2 eV either way. Silica's is 9.9 eV against a measured 8.9 (Afanas'ev and Stesmans, 2000), and MgO's barriers on GaN are 2.3 eV for holes and 0.1 for electrons, against a measured 1.2 and 2.8 (Supardan and colleagues, 2019)."], "against_photoemission": "This very pair wasn't compared. In the check's SiO₂ on GaN, the barrier for holes is within 0.1 eV of the median of 2 series of measurements (whose values span 1.2 eV). This design may miss by another amount.", "quench_ps": 13.8, "partly_crystallised": false, "strongest_bragg_peak_of_the_cations": 0.204, "barriers_ev": {"electrons": 2.106, "holes": 2.962}, "r2scan_gap_at_one_k_point_ev": 1.822, "largest_force_left_ev_angstrom": 0.082, "structure_from_learned_potential": {"lattice_angstrom": [[9.567, 5.524, 0.0], [-9.567, 5.524, 0.0], [0.0, 0.0, 46.545]], "sites_fractional": [["Ga", 0.0213, 0.5135, 0.602], ["Ga", 0.1628, 0.8353, 0.6019], ["Ga", 0.9955, 0.9945, 0.6036], ["Ga", 0.1631, 0.3285, 0.6054], ["Ga", 0.3352, 0.6685, 0.6032], ["Ga", 0.3349, 0.1723, 0.6028], ["Ga", 0.5032, 0.5002, 0.6044], ["Ga", 0.6445, 0.8234, 0.6018], ["Ga", 0.4974, 0.0051, 0.5999], ["Ga", 0.6723, 0.3418, 0.6045], ["Ga", 0.8343, 0.6692, 0.6012], ["Ga", 0.8289, 0.1664, 0.5968], ["N", 0.1758, 0.6796, 0.5866], ["N", 0.3281, 0.0039, 0.589], ["N", 0.1595, 0.1641, 0.59], ["N", 0.332, 0.4951, 0.591], ["N", 0.4939, 0.8405, 0.5857], ["N", 0.505, 0.3363, 0.5888], ["N", 0.6672, 0.6695, 0.5886], ["N", 0.8242, 0.9947, 0.5916], ["N", 0.6689, 0.176, 0.5882], ["N", 0.8458, 0.5063, 0.5899], ["N", 0.9962, 0.8345, 0.5875], ["N", 0.9996, 0.3333, 0.5899], ["Ga", 0.1686, 0.669, 0.5461], ["Ga", 0.3318, 0.0002, 0.547], ["Ga", 0.166, 0.1667, 0.5477], ["Ga", 0.3337, 0.4993, 0.5482], ["Ga", 0.4986, 0.8336, 0.5455], ["Ga", 0.5009, 0.3341, 0.5474], ["Ga", 0.6664, 0.6663, 0.5469], ["Ga", 0.8323, 0.9975, 0.5471], ["Ga", 0.6657, 0.1684, 0.5461], ["Ga", 0.835, 0.5006, 0.5475], ["Ga", 0.9997, 0.8331, 0.5464], ["Ga", 0.0019, 0.3349, 0.5467], ["N", 0.0, 0.5, 0.5333], ["N", 0.1667, 0.8333, 0.5333], ["N", 0.0, 0.0, 0.5333], ["N", 0.1667, 0.3333, 0.5333], ["N", 0.3333, 0.6667, 0.5333], ["N", 0.3333, 0.1667, 0.5333], ["N", 0.5, 0.5, 0.5333], ["N", 0.6667, 0.8333, 0.5333], ["N", 0.5, 0.0, 0.5333], ["N", 0.6667, 0.3333, 0.5333], ["N", 0.8333, 0.6667, 0.5333], ["N", 0.8333, 0.1667, 0.5333], ["Ga", 0.0, 0.5, 0.4912], ["Ga", 0.1667, 0.8333, 0.4912], ["Ga", 0.0, 0.0, 0.4912], ["Ga", 0.1667, 0.3333, 0.4912], ["Ga", 0.3333, 0.6667, 0.4912], ["Ga", 0.3333, 0.1667, 0.4912], ["Ga", 0.5, 0.5, 0.4912], ["Ga", 0.6667, 0.8333, 0.4912], ["Ga", 0.5, 0.0, 0.4912], ["Ga", 0.6667, 0.3333, 0.4912], ["Ga", 0.8333, 0.6667, 0.4912], ["Ga", 0.8333, 0.1667, 0.4912], ["N", 0.1667, 0.6667, 0.4775], ["N", 0.3333, 1.0, 0.4775], ["N", 0.1667, 0.1667, 0.4775], ["N", 0.3333, 0.5, 0.4775], ["N", 0.5, 0.8333, 0.4775], ["N", 0.5, 0.3333, 0.4775], ["N", 0.6667, 0.6667, 0.4775], ["N", 0.8333, 1.0, 0.4775], ["N", 0.6667, 0.1667, 0.4775], ["N", 0.8333, 0.5, 0.4775], ["N", 0.0, 0.8333, 0.4775], ["N", 1.0, 0.3333, 0.4775], ["Ga", 0.1667, 0.6667, 0.4354], ["Ga", 0.3333, 1.0, 0.4354], ["Ga", 0.1667, 0.1667, 0.4354], ["Ga", 0.3333, 0.5, 0.4354], ["Ga", 0.5, 0.8333, 0.4354], ["Ga", 0.5, 0.3333, 0.4354], ["Ga", 0.6667, 0.6667, 0.4354], ["Ga", 0.8333, 1.0, 0.4354], ["Ga", 0.6667, 0.1667, 0.4354], ["Ga", 0.8333, 0.5, 0.4354], ["Ga", 0.0, 0.8333, 0.4354], ["Ga", 1.0, 0.3333, 0.4354], ["N", 0.0, 0.5, 0.4217], ["N", 0.1667, 0.8333, 0.4217], ["N", 0.0, 0.0, 0.4217], ["N", 0.1667, 0.3333, 0.4217], ["N", 0.3333, 0.6667, 0.4217], ["N", 0.3333, 0.1667, 0.4217], ["N", 0.5, 0.5, 0.4217], ["N", 0.6667, 0.8333, 0.4217], ["N", 0.5, 0.0, 0.4217], ["N", 0.6667, 0.3333, 0.4217], ["N", 0.8333, 0.6667, 0.4217], ["N", 0.8333, 0.1667, 0.4217], ["Ga", 0.0, 0.5, 0.3796], ["Ga", 0.1667, 0.8333, 0.3796], ["Ga", 0.0, 0.0, 0.3796], ["Ga", 0.1667, 0.3333, 0.3796], ["Ga", 0.3333, 0.6667, 0.3796], ["Ga", 0.3333, 0.1667, 0.3796], ["Ga", 0.5, 0.5, 0.3796], ["Ga", 0.6667, 0.8333, 0.3796], ["Ga", 0.5, 0.0, 0.3796], ["Ga", 0.6667, 0.3333, 0.3796], ["Ga", 0.8333, 0.6667, 0.3796], ["Ga", 0.8333, 0.1667, 0.3796], ["N", 0.1667, 0.6667, 0.3659], ["N", 0.3333, 1.0, 0.3659], ["N", 0.1667, 0.1667, 0.3659], ["N", 0.3333, 0.5, 0.3659], ["N", 0.5, 0.8333, 0.3659], ["N", 0.5, 0.3333, 0.3659], ["N", 0.6667, 0.6667, 0.3659], ["N", 0.8333, 1.0, 0.3659], ["N", 0.6667, 0.1667, 0.3659], ["N", 0.8333, 0.5, 0.3659], ["N", 0.0, 0.8333, 0.3659], ["N", 1.0, 0.3333, 0.3659], ["H", 0.3333, 1.0, 0.3439], ["H", 0.1667, 0.1667, 0.3439], ["H", 0.3333, 0.5, 0.3439], ["H", 0.5, 0.8333, 0.3439], ["H", 0.6667, 0.6667, 0.3439], ["H", 0.6667, 0.1667, 0.3439], ["H", 0.8333, 0.5, 0.3439], ["H", 0.0, 0.8333, 0.3439], ["H", 1.0, 0.3333, 0.3439], ["Ga", 0.0078, 0.4944, 0.9971], ["Ga", 0.1653, 0.8298, 0.0029], ["Ga", 0.997, 0.0103, 0.0007], ["Ga", 0.1693, 0.3307, 0.0032], ["Ga", 0.336, 0.6633, 0.0026], ["Ga", 0.3294, 0.1642, 0.9996], ["Ga", 0.5077, 0.5024, 0.9989], ["Ga", 0.6646, 0.8356, 0.0003], ["Ga", 0.4923, 0.9923, 0.9982], ["Ga", 0.6701, 0.3311, 0.9949], ["Ga", 0.8342, 0.6676, 0.0006], ["Ga", 0.8257, 0.1613, 0.0012], ["N", 0.1643, 0.6625, 0.0147], ["N", 0.3295, 0.998, 0.0141], ["N", 0.1682, 0.1647, 0.0157], ["N", 0.3422, 0.5006, 0.0149], ["N", 0.4994, 0.8338, 0.0149], ["N", 0.5033, 0.3312, 0.0113], ["N", 0.6712, 0.6703, 0.0141], ["N", 0.8277, 0.9968, 0.0158], ["N", 0.6569, 0.1639, 0.0126], ["N", 0.8377, 0.4993, 0.0105], ["N", 0.9997, 0.8377, 0.0122], ["N", 0.9969, 0.3283, 0.0144], ["Ga", 0.1658, 0.6651, 0.0561], ["Ga", 0.3339, 0.0006, 0.0557], ["Ga", 0.1673, 0.1661, 0.0565], ["Ga", 0.3356, 0.5004, 0.0562], ["Ga", 0.5007, 0.8345, 0.0559], ["Ga", 0.5011, 0.333, 0.0542], ["Ga", 0.6668, 0.6675, 0.0557], ["Ga", 0.8322, 0.9994, 0.0564], ["Ga", 0.6644, 0.1664, 0.0547], ["Ga", 0.8338, 0.4986, 0.0542], ["Ga", 0.9997, 0.8345, 0.0555], ["Ga", 0.9991, 0.3327, 0.0558], ["N", 0.0, 0.5, 0.0696], ["N", 0.1667, 0.8333, 0.0696], ["N", 0.0, 0.0, 0.0696], ["N", 0.1667, 0.3333, 0.0696], ["N", 0.3333, 0.6667, 0.0696], ["N", 0.3333, 0.1667, 0.0696], ["N", 0.5, 0.5, 0.0696], ["N", 0.6667, 0.8333, 0.0696], ["N", 0.5, 0.0, 0.0696], ["N", 0.6667, 0.3333, 0.0696], ["N", 0.8333, 0.6667, 0.0696], ["N", 0.8333, 0.1667, 0.0696], ["Ga", 0.0, 0.5, 0.1116], ["Ga", 0.1667, 0.8333, 0.1116], ["Ga", 0.0, 0.0, 0.1116], ["Ga", 0.1667, 0.3333, 0.1116], ["Ga", 0.3333, 0.6667, 0.1116], ["Ga", 0.3333, 0.1667, 0.1116], ["Ga", 0.5, 0.5, 0.1116], ["Ga", 0.6667, 0.8333, 0.1116], ["Ga", 0.5, 0.0, 0.1116], ["Ga", 0.6667, 0.3333, 0.1116], ["Ga", 0.8333, 0.6667, 0.1116], ["Ga", 0.8333, 0.1667, 0.1116], ["N", 0.1667, 0.6667, 0.1254], ["N", 0.3333, 1.0, 0.1254], ["N", 0.1667, 0.1667, 0.1254], ["N", 0.3333, 0.5, 0.1254], ["N", 0.5, 0.8333, 0.1254], ["N", 0.5, 0.3333, 0.1254], ["N", 0.6667, 0.6667, 0.1254], ["N", 0.8333, 1.0, 0.1254], ["N", 0.6667, 0.1667, 0.1254], ["N", 0.8333, 0.5, 0.1254], ["N", 0.0, 0.8333, 0.1254], ["N", 1.0, 0.3333, 0.1254], ["Ga", 0.1667, 0.6667, 0.1674], ["Ga", 0.3333, 1.0, 0.1674], ["Ga", 0.1667, 0.1667, 0.1674], ["Ga", 0.3333, 0.5, 0.1674], ["Ga", 0.5, 0.8333, 0.1674], ["Ga", 0.5, 0.3333, 0.1674], ["Ga", 0.6667, 0.6667, 0.1674], ["Ga", 0.8333, 1.0, 0.1674], ["Ga", 0.6667, 0.1667, 0.1674], ["Ga", 0.8333, 0.5, 0.1674], ["Ga", 0.0, 0.8333, 0.1674], ["Ga", 1.0, 0.3333, 0.1674], ["N", 0.0, 0.5, 0.1812], ["N", 0.1667, 0.8333, 0.1812], ["N", 0.0, 0.0, 0.1812], ["N", 0.1667, 0.3333, 0.1812], ["N", 0.3333, 0.6667, 0.1812], ["N", 0.3333, 0.1667, 0.1812], ["N", 0.5, 0.5, 0.1812], ["N", 0.6667, 0.8333, 0.1812], ["N", 0.5, 0.0, 0.1812], ["N", 0.6667, 0.3333, 0.1812], ["N", 0.8333, 0.6667, 0.1812], ["N", 0.8333, 0.1667, 0.1812], ["Ga", 0.0, 0.5, 0.2232], ["Ga", 0.1667, 0.8333, 0.2232], ["Ga", 0.0, 0.0, 0.2232], ["Ga", 0.1667, 0.3333, 0.2232], ["Ga", 0.3333, 0.6667, 0.2232], ["Ga", 0.3333, 0.1667, 0.2232], ["Ga", 0.5, 0.5, 0.2232], ["Ga", 0.6667, 0.8333, 0.2232], ["Ga", 0.5, 0.0, 0.2232], ["Ga", 0.6667, 0.3333, 0.2232], ["Ga", 0.8333, 0.6667, 0.2232], ["Ga", 0.8333, 0.1667, 0.2232], ["N", 0.1667, 0.6667, 0.237], ["N", 0.3333, 1.0, 0.237], ["N", 0.1667, 0.1667, 0.237], ["N", 0.3333, 0.5, 0.237], ["N", 0.5, 0.8333, 0.237], ["N", 0.5, 0.3333, 0.237], ["N", 0.6667, 0.6667, 0.237], ["N", 0.8333, 1.0, 0.237], ["N", 0.6667, 0.1667, 0.237], ["N", 0.8333, 0.5, 0.237], ["N", 0.0, 0.8333, 0.237], ["N", 1.0, 0.3333, 0.237], ["H", 0.3333, 1.0, 0.2589], ["H", 0.1667, 0.1667, 0.2589], ["H", 0.3333, 0.5, 0.2589], ["H", 0.5, 0.8333, 0.2589], ["H", 0.6667, 0.6667, 0.2589], ["H", 0.6667, 0.1667, 0.2589], ["H", 0.8333, 0.5, 0.2589], ["H", 0.0, 0.8333, 0.2589], ["H", 1.0, 0.3333, 0.2589], ["Si", 0.4587, 0.7233, 0.6648], ["O", 0.0702, 0.9416, 0.9359], ["Si", 0.697, 0.6048, 0.9383], ["O", 0.3085, 0.0319, 0.9124], ["Si", 0.9912, 0.8182, 0.6556], ["O", 0.1905, 0.9683, 0.7807], ["O", 0.3401, 0.2196, 0.6398], ["Ga", 0.9066, 0.0941, 0.7376], ["O", 0.4165, 0.9386, 0.9616], ["O", 0.483, 0.4675, 0.8217], ["O", 0.983, 0.2354, 0.7085], ["O", 0.6327, 0.348, 0.7347], ["Si", 0.6689, 0.8478, 0.9281], ["Si", 0.3023, 0.7875, 0.9503], ["Si", 0.0471, 0.8936, 0.7213], ["Si", 0.2549, 0.5092, 0.8598], ["Si", 0.0824, 0.401, 0.7177], ["O", 0.6493, 0.0676, 0.8548], ["Si", 0.7379, 0.3723, 0.9225], ["O", 0.5857, 0.5254, 0.9627], ["O", 0.0926, 0.4742, 0.6866], ["O", 0.5829, 0.3298, 0.792], ["O", 0.6393, 0.8249, 0.9618], ["O", 0.9848, 0.9532, 0.6426], ["O", 0.3197, 0.6657, 0.964], ["O", 0.9924, 0.2564, 0.9282], ["O", 0.2793, 0.7192, 0.7699], ["O", 0.9856, 0.6197, 0.8591], ["O", 0.8107, 0.991, 0.9202], ["O", 0.6799, 0.5163, 0.6907], ["O", 0.8868, 0.4164, 0.9052], ["O", 0.4451, 0.3971, 0.9066], ["Si", 0.0367, 0.826, 0.7809], ["O", 0.147, 0.8941, 0.867], ["Si", 0.4006, 0.7914, 0.8926], ["O", 0.5978, 0.8014, 0.684], ["O", 0.5017, 0.7289, 0.6308], ["O", 0.3882, 0.9062, 0.873], ["Si", 0.1158, 0.3957, 0.9443], ["O", 0.0, 0.8177, 0.6901], ["Ga", 0.0136, 0.142, 0.6757], ["O", 0.9874, 0.0715, 0.9653], ["O", 0.0362, 0.686, 0.795], ["Si", 0.0176, 0.7808, 0.9401], ["O", 0.2171, 0.9779, 0.7257], ["O", 0.1944, 0.1909, 0.9126], ["O", 0.1635, 0.552, 0.6317], ["O", 0.93, 0.8573, 0.798], ["O", 0.1001, 0.4736, 0.8689], ["O", 0.7826, 0.1276, 0.9636], ["Si", 0.8945, 0.1099, 0.9446], ["Si", 0.3262, 0.3769, 0.7463], ["O", 0.2283, 0.4085, 0.7257], ["Si", 0.6895, 0.5173, 0.656], ["O", 0.3066, 0.1475, 0.961], ["O", 0.9926, 0.7774, 0.7475], ["O", 0.3683, 0.6601, 0.8722], ["Ga", 0.825, 0.8155, 0.8292], ["Si", 0.2818, 0.3554, 0.9041], ["O", 0.7284, 0.9847, 0.7267], ["O", 0.9839, 0.9927, 0.7269], ["O", 0.5539, 0.9654, 0.8029], ["O", 0.4485, 0.1105, 0.7587], ["Si", 0.6899, 0.9702, 0.6933], ["Ga", 0.9076, 0.5374, 0.8199], ["O", 0.169, 0.1345, 0.6838], ["O", 0.1197, 0.3115, 0.6471], ["O", 0.7193, 0.8923, 0.8319], ["Si", 0.999, 0.7626, 0.8751], ["O", 0.3456, 0.5577, 0.669], ["Si", 0.8688, 0.2584, 0.7853], ["O", 0.2018, 0.3537, 0.9657], ["Si", 0.5594, 0.4033, 0.7122], ["Ga", 0.6727, 0.2333, 0.8612], ["O", 0.3154, 0.4312, 0.7776], ["Si", 0.2212, 0.085, 0.9325], ["Si", 0.2865, 0.0699, 0.7544], ["O", 0.8232, 0.0426, 0.6708], ["O", 0.0433, 0.4777, 0.9588], ["Si", 0.6038, 0.4288, 0.8192], ["O", 0.3807, 0.1368, 0.862], ["O", 0.2341, 0.4598, 0.918], ["O", 0.848, 0.3751, 0.849], ["O", 0.6235, 0.2555, 0.899], ["O", 0.0335, 0.4787, 0.7397], ["O", 0.874, 0.7798, 0.8633], ["O", 0.5618, 0.5228, 0.6414], ["Si", 0.5979, 0.2531, 0.7632], ["O", 0.3739, 0.809, 0.6669], ["O", 0.4429, 0.2817, 0.6925], ["Si", 0.3195, 0.1655, 0.6725], ["O", 0.7306, 0.2325, 0.7678], ["O", 0.8362, 0.6729, 0.6447], ["O", 0.2688, 0.3765, 0.8694], ["O", 0.3409, 0.0296, 0.6737], ["O", 0.5826, 0.0316, 0.6899], ["O", 0.9657, 0.2199, 0.7663], ["Si", 0.4534, 0.9811, 0.6676], ["Si", 0.396, 0.5275, 0.8046], ["O", 0.7118, 0.3339, 0.9555], ["O", 0.5465, 0.8458, 0.9085], ["O", 0.2788, 0.7558, 0.9163], ["O", 0.1085, 0.7982, 0.6395], ["O", 0.5046, 0.6838, 0.795], ["O", 0.9584, 0.4283, 0.7958], ["O", 0.8183, 0.1548, 0.8124], ["O", 0.4816, 0.4647, 0.7322], ["O", 0.2727, 0.5209, 0.825], ["O", 0.2823, 0.2143, 0.7509], ["Ga", 0.4829, 0.2948, 0.883], ["O", 0.9935, 0.7153, 0.9083], ["Si", 0.6843, 0.0138, 0.8253], ["Si", 0.1815, 0.4744, 0.6597], ["Si", 0.9573, 0.4682, 0.8744], ["O", 0.6022, 0.354, 0.8496], ["O", 0.7588, 0.5678, 0.8168], ["O", 0.6888, 0.717, 0.918], ["Si", 0.306, 0.9908, 0.8789], ["Ga", 0.4371, 0.7992, 0.7891], ["O", 0.1403, 0.7738, 0.9598], ["Ga", 0.101, 0.5823, 0.7717], ["O", 0.7098, 0.394, 0.6423], ["O", 0.8618, 0.6932, 0.9567], ["O", 0.722, 0.5077, 0.9162], ["O", 0.529, 0.0418, 0.6372]]}, "structure_after_r2scan": {"lattice_angstrom": [[9.567, 5.524, 0.0], [-9.567, 5.524, 0.0], [0.0, 0.0, 46.545]], "sites_fractional": [["Ga", 0.0219, 0.5116, 0.6024], ["Ga", 0.1643, 0.8333, 0.6018], ["Ga", 0.9969, 0.9937, 0.6049], ["Ga", 0.1648, 0.3275, 0.6048], ["Ga", 0.3348, 0.6658, 0.6036], ["Ga", 0.3365, 0.1711, 0.6025], ["Ga", 0.5045, 0.4995, 0.6046], ["Ga", 0.6452, 0.8224, 0.6027], ["Ga", 0.4986, 0.0026, 0.6011], ["Ga", 0.6723, 0.3397, 0.6044], ["Ga", 0.8344, 0.6672, 0.6012], ["Ga", 0.8307, 0.1667, 0.5974], ["N", 0.1759, 0.6773, 0.5867], ["N", 0.3306, 0.0021, 0.5893], ["N", 0.1609, 0.1616, 0.5901], ["N", 0.3342, 0.4955, 0.5907], ["N", 0.4946, 0.8379, 0.5862], ["N", 0.5061, 0.3362, 0.5886], ["N", 0.6683, 0.6691, 0.5889], ["N", 0.826, 0.9943, 0.5923], ["N", 0.6685, 0.1734, 0.5887], ["N", 0.8457, 0.5048, 0.59], ["N", 0.997, 0.8338, 0.588], ["N", 0.0005, 0.3329, 0.5894], ["Ga", 0.1687, 0.6688, 0.5461], ["Ga", 0.3324, 0.0, 0.5472], ["Ga", 0.1659, 0.1661, 0.5478], ["Ga", 0.334, 0.4995, 0.5481], ["Ga", 0.4985, 0.8334, 0.5459], ["Ga", 0.5011, 0.3342, 0.5473], ["Ga", 0.6664, 0.6664, 0.5471], ["Ga", 0.8324, 0.9972, 0.5474], ["Ga", 0.6655, 0.1681, 0.5465], ["Ga", 0.8352, 0.5004, 0.5476], ["Ga", 0.9998, 0.8333, 0.5467], ["Ga", 0.0018, 0.3349, 0.5467], ["N", 0.0, 0.5, 0.5333], ["N", 0.1667, 0.8333, 0.5333], ["N", 0.0, 0.0, 0.5333], ["N", 0.1667, 0.3333, 0.5333], ["N", 0.3333, 0.6667, 0.5333], ["N", 0.3333, 0.1667, 0.5333], ["N", 0.5, 0.5, 0.5333], ["N", 0.6667, 0.8333, 0.5333], ["N", 0.5, 0.0, 0.5333], ["N", 0.6667, 0.3333, 0.5333], ["N", 0.8333, 0.6667, 0.5333], ["N", 0.8333, 0.1667, 0.5333], ["Ga", 0.0, 0.5, 0.4912], ["Ga", 0.1667, 0.8333, 0.4912], ["Ga", 0.0, 0.0, 0.4912], ["Ga", 0.1667, 0.3333, 0.4912], ["Ga", 0.3333, 0.6667, 0.4912], ["Ga", 0.3333, 0.1667, 0.4912], ["Ga", 0.5, 0.5, 0.4912], ["Ga", 0.6667, 0.8333, 0.4912], ["Ga", 0.5, 0.0, 0.4912], ["Ga", 0.6667, 0.3333, 0.4912], ["Ga", 0.8333, 0.6667, 0.4912], ["Ga", 0.8333, 0.1667, 0.4912], ["N", 0.1667, 0.6667, 0.4775], ["N", 0.3333, 1.0, 0.4775], ["N", 0.1667, 0.1667, 0.4775], ["N", 0.3333, 0.5, 0.4775], ["N", 0.5, 0.8333, 0.4775], ["N", 0.5, 0.3333, 0.4775], ["N", 0.6667, 0.6667, 0.4775], ["N", 0.8333, 1.0, 0.4775], ["N", 0.6667, 0.1667, 0.4775], ["N", 0.8333, 0.5, 0.4775], ["N", 0.0, 0.8333, 0.4775], ["N", 1.0, 0.3333, 0.4775], ["Ga", 0.1667, 0.6667, 0.4354], ["Ga", 0.3333, 1.0, 0.4354], ["Ga", 0.1667, 0.1667, 0.4354], ["Ga", 0.3333, 0.5, 0.4354], ["Ga", 0.5, 0.8333, 0.4354], ["Ga", 0.5, 0.3333, 0.4354], ["Ga", 0.6667, 0.6667, 0.4354], ["Ga", 0.8333, 1.0, 0.4354], ["Ga", 0.6667, 0.1667, 0.4354], ["Ga", 0.8333, 0.5, 0.4354], ["Ga", 0.0, 0.8333, 0.4354], ["Ga", 1.0, 0.3333, 0.4354], ["N", 0.0, 0.5, 0.4217], ["N", 0.1667, 0.8333, 0.4217], ["N", 0.0, 0.0, 0.4217], ["N", 0.1667, 0.3333, 0.4217], ["N", 0.3333, 0.6667, 0.4217], ["N", 0.3333, 0.1667, 0.4217], ["N", 0.5, 0.5, 0.4217], ["N", 0.6667, 0.8333, 0.4217], ["N", 0.5, 0.0, 0.4217], ["N", 0.6667, 0.3333, 0.4217], ["N", 0.8333, 0.6667, 0.4217], ["N", 0.8333, 0.1667, 0.4217], ["Ga", 0.0, 0.5, 0.3796], ["Ga", 0.1667, 0.8333, 0.3796], ["Ga", 0.0, 0.0, 0.3796], ["Ga", 0.1667, 0.3333, 0.3796], ["Ga", 0.3333, 0.6667, 0.3796], ["Ga", 0.3333, 0.1667, 0.3796], ["Ga", 0.5, 0.5, 0.3796], ["Ga", 0.6667, 0.8333, 0.3796], ["Ga", 0.5, 0.0, 0.3796], ["Ga", 0.6667, 0.3333, 0.3796], ["Ga", 0.8333, 0.6667, 0.3796], ["Ga", 0.8333, 0.1667, 0.3796], ["N", 0.1667, 0.6667, 0.3659], ["N", 0.3333, 1.0, 0.3659], ["N", 0.1667, 0.1667, 0.3659], ["N", 0.3333, 0.5, 0.3659], ["N", 0.5, 0.8333, 0.3659], ["N", 0.5, 0.3333, 0.3659], ["N", 0.6667, 0.6667, 0.3659], ["N", 0.8333, 1.0, 0.3659], ["N", 0.6667, 0.1667, 0.3659], ["N", 0.8333, 0.5, 0.3659], ["N", 0.0, 0.8333, 0.3659], ["N", 1.0, 0.3333, 0.3659], ["H", 0.3333, 1.0, 0.3439], ["H", 0.1667, 0.1667, 0.3439], ["H", 0.3333, 0.5, 0.3439], ["H", 0.5, 0.8333, 0.3439], ["H", 0.6667, 0.6667, 0.3439], ["H", 0.6667, 0.1667, 0.3439], ["H", 0.8333, 0.5, 0.3439], ["H", 0.0, 0.8333, 0.3439], ["H", 1.0, 0.3333, 0.3439], ["Ga", 0.0074, 0.4942, 0.9972], ["Ga", 0.1649, 0.8298, 0.003], ["Ga", 0.996, 0.0108, 0.0006], ["Ga", 0.1687, 0.331, 0.0034], ["Ga", 0.3354, 0.663, 0.0027], ["Ga", 0.3289, 0.1642, 0.9996], ["Ga", 0.507, 0.502, 0.9989], ["Ga", 0.6639, 0.8352, 0.0006], ["Ga", 0.4908, 0.9915, 0.9983], ["Ga", 0.6698, 0.3312, 0.9951], ["Ga", 0.8334, 0.6675, 0.0008], ["Ga", 0.825, 0.1613, 0.0013], ["N", 0.1638, 0.6626, 0.0146], ["N", 0.3291, 0.9982, 0.0141], ["N", 0.1675, 0.1647, 0.0156], ["N", 0.3419, 0.5005, 0.0149], ["N", 0.4987, 0.8335, 0.0149], ["N", 0.5029, 0.3313, 0.0113], ["N", 0.6704, 0.6699, 0.014], ["N", 0.8269, 0.997, 0.0158], ["N", 0.6561, 0.1635, 0.0126], ["N", 0.8375, 0.4995, 0.0106], ["N", 0.9994, 0.8379, 0.012], ["N", 0.9965, 0.3284, 0.0144], ["Ga", 0.1657, 0.6651, 0.0561], ["Ga", 0.3339, 0.0006, 0.0558], ["Ga", 0.1672, 0.1662, 0.0565], ["Ga", 0.3356, 0.5005, 0.0562], ["Ga", 0.5005, 0.8345, 0.056], ["Ga", 0.501, 0.333, 0.0543], ["Ga", 0.6667, 0.6674, 0.0557], ["Ga", 0.8321, 0.9995, 0.0564], ["Ga", 0.6641, 0.1662, 0.0547], ["Ga", 0.8339, 0.4987, 0.0543], ["Ga", 0.9996, 0.8346, 0.0555], ["Ga", 0.999, 0.3328, 0.0558], ["N", 0.0, 0.5, 0.0696], ["N", 0.1667, 0.8333, 0.0696], ["N", 0.0, 0.0, 0.0696], ["N", 0.1667, 0.3333, 0.0696], ["N", 0.3333, 0.6667, 0.0696], ["N", 0.3333, 0.1667, 0.0696], ["N", 0.5, 0.5, 0.0696], ["N", 0.6667, 0.8333, 0.0696], ["N", 0.5, 0.0, 0.0696], ["N", 0.6667, 0.3333, 0.0696], ["N", 0.8333, 0.6667, 0.0696], ["N", 0.8333, 0.1667, 0.0696], ["Ga", 0.0, 0.5, 0.1116], ["Ga", 0.1667, 0.8333, 0.1116], ["Ga", 0.0, 0.0, 0.1116], ["Ga", 0.1667, 0.3333, 0.1116], ["Ga", 0.3333, 0.6667, 0.1116], ["Ga", 0.3333, 0.1667, 0.1116], ["Ga", 0.5, 0.5, 0.1116], ["Ga", 0.6667, 0.8333, 0.1116], ["Ga", 0.5, 0.0, 0.1116], ["Ga", 0.6667, 0.3333, 0.1116], ["Ga", 0.8333, 0.6667, 0.1116], ["Ga", 0.8333, 0.1667, 0.1116], ["N", 0.1667, 0.6667, 0.1254], ["N", 0.3333, 1.0, 0.1254], ["N", 0.1667, 0.1667, 0.1254], ["N", 0.3333, 0.5, 0.1254], ["N", 0.5, 0.8333, 0.1254], ["N", 0.5, 0.3333, 0.1254], ["N", 0.6667, 0.6667, 0.1254], ["N", 0.8333, 1.0, 0.1254], ["N", 0.6667, 0.1667, 0.1254], ["N", 0.8333, 0.5, 0.1254], ["N", 0.0, 0.8333, 0.1254], ["N", 1.0, 0.3333, 0.1254], ["Ga", 0.1667, 0.6667, 0.1674], ["Ga", 0.3333, 1.0, 0.1674], ["Ga", 0.1667, 0.1667, 0.1674], ["Ga", 0.3333, 0.5, 0.1674], ["Ga", 0.5, 0.8333, 0.1674], ["Ga", 0.5, 0.3333, 0.1674], ["Ga", 0.6667, 0.6667, 0.1674], ["Ga", 0.8333, 1.0, 0.1674], ["Ga", 0.6667, 0.1667, 0.1674], ["Ga", 0.8333, 0.5, 0.1674], ["Ga", 0.0, 0.8333, 0.1674], ["Ga", 1.0, 0.3333, 0.1674], ["N", 0.0, 0.5, 0.1812], ["N", 0.1667, 0.8333, 0.1812], ["N", 0.0, 0.0, 0.1812], ["N", 0.1667, 0.3333, 0.1812], ["N", 0.3333, 0.6667, 0.1812], ["N", 0.3333, 0.1667, 0.1812], ["N", 0.5, 0.5, 0.1812], ["N", 0.6667, 0.8333, 0.1812], ["N", 0.5, 0.0, 0.1812], ["N", 0.6667, 0.3333, 0.1812], ["N", 0.8333, 0.6667, 0.1812], ["N", 0.8333, 0.1667, 0.1812], ["Ga", 0.0, 0.5, 0.2232], ["Ga", 0.1667, 0.8333, 0.2232], ["Ga", 0.0, 0.0, 0.2232], ["Ga", 0.1667, 0.3333, 0.2232], ["Ga", 0.3333, 0.6667, 0.2232], ["Ga", 0.3333, 0.1667, 0.2232], ["Ga", 0.5, 0.5, 0.2232], ["Ga", 0.6667, 0.8333, 0.2232], ["Ga", 0.5, 0.0, 0.2232], ["Ga", 0.6667, 0.3333, 0.2232], ["Ga", 0.8333, 0.6667, 0.2232], ["Ga", 0.8333, 0.1667, 0.2232], ["N", 0.1667, 0.6667, 0.237], ["N", 0.3333, 1.0, 0.237], ["N", 0.1667, 0.1667, 0.237], ["N", 0.3333, 0.5, 0.237], ["N", 0.5, 0.8333, 0.237], ["N", 0.5, 0.3333, 0.237], ["N", 0.6667, 0.6667, 0.237], ["N", 0.8333, 1.0, 0.237], ["N", 0.6667, 0.1667, 0.237], ["N", 0.8333, 0.5, 0.237], ["N", 0.0, 0.8333, 0.237], ["N", 1.0, 0.3333, 0.237], ["H", 0.3333, 1.0, 0.2589], ["H", 0.1667, 0.1667, 0.2589], ["H", 0.3333, 0.5, 0.2589], ["H", 0.5, 0.8333, 0.2589], ["H", 0.6667, 0.6667, 0.2589], ["H", 0.6667, 0.1667, 0.2589], ["H", 0.8333, 0.5, 0.2589], ["H", 0.0, 0.8333, 0.2589], ["H", 1.0, 0.3333, 0.2589], ["Si", 0.4524, 0.7091, 0.6657], ["O", 0.0672, 0.9414, 0.9371], ["Si", 0.6955, 0.6056, 0.9382], ["O", 0.3002, 0.0225, 0.9125], ["Si", 0.9913, 0.8077, 0.6557], ["O", 0.1946, 0.9569, 0.7808], ["O", 0.3549, 0.2109, 0.6398], ["Ga", 0.8954, 0.08, 0.7391], ["O", 0.4123, 0.9339, 0.9619], ["O", 0.4857, 0.4612, 0.8204], ["O", 0.974, 0.2164, 0.7098], ["O", 0.6368, 0.339, 0.7344], ["Si", 0.6661, 0.8486, 0.9283], ["Si", 0.2982, 0.7832, 0.9502], ["Si", 0.0442, 0.8841, 0.7209], ["Si", 0.2579, 0.5099, 0.8592], ["Si", 0.0811, 0.3828, 0.7169], ["O", 0.6397, 0.0611, 0.8552], ["Si", 0.7385, 0.3749, 0.9223], ["O", 0.5837, 0.526, 0.9624], ["O", 0.088, 0.4541, 0.6861], ["O", 0.5726, 0.3116, 0.7911], ["O", 0.6398, 0.8279, 0.962], ["O", 0.9814, 0.9435, 0.6441], ["O", 0.3173, 0.6626, 0.9641], ["O", 0.9919, 0.2568, 0.9277], ["O", 0.2805, 0.7112, 0.7695], ["O", 0.9822, 0.6181, 0.8587], ["O", 0.8073, 0.9921, 0.9201], ["O", 0.6819, 0.5099, 0.6909], ["O", 0.8889, 0.421, 0.9052], ["O", 0.4455, 0.3962, 0.9055], ["Si", 0.0381, 0.8182, 0.7816], ["O", 0.1406, 0.8928, 0.8663], ["Si", 0.3966, 0.7885, 0.8926], ["O", 0.5814, 0.7752, 0.6879], ["O", 0.5037, 0.7259, 0.6321], ["O", 0.3795, 0.9001, 0.8729], ["Si", 0.1156, 0.3954, 0.9441], ["O", 0.0, 0.8029, 0.6902], ["Ga", 0.9968, 0.0867, 0.6827], ["O", 0.984, 0.0723, 0.9653], ["O", 0.0367, 0.6752, 0.7937], ["Si", 0.0157, 0.7803, 0.9402], ["O", 0.2122, 0.9676, 0.726], ["O", 0.1948, 0.1898, 0.9127], ["O", 0.1614, 0.5514, 0.6324], ["O", 0.9392, 0.8528, 0.8006], ["O", 0.1051, 0.4813, 0.8683], ["O", 0.7829, 0.1318, 0.9635], ["Si", 0.8926, 0.1113, 0.9443], ["Si", 0.327, 0.3651, 0.7462], ["O", 0.2259, 0.3867, 0.7247], ["Si", 0.6905, 0.5099, 0.6561], ["O", 0.3066, 0.1463, 0.9609], ["O", 0.9815, 0.7796, 0.7485], ["O", 0.3721, 0.6593, 0.8722], ["Ga", 0.8309, 0.8253, 0.8306], ["Si", 0.2818, 0.3536, 0.9037], ["O", 0.7169, 0.9589, 0.7305], ["O", 0.9787, 0.9874, 0.7209], ["O", 0.5514, 0.959, 0.8025], ["O", 0.4507, 0.0967, 0.7572], ["Si", 0.6769, 0.9426, 0.6968], ["Ga", 0.9096, 0.5287, 0.8193], ["O", 0.1757, 0.1284, 0.6829], ["O", 0.1281, 0.3086, 0.6442], ["O", 0.7174, 0.8915, 0.8321], ["Si", 0.995, 0.7598, 0.875], ["O", 0.341, 0.5442, 0.6686], ["Si", 0.8696, 0.2493, 0.7862], ["O", 0.1991, 0.352, 0.9658], ["Si", 0.5627, 0.3953, 0.7123], ["Ga", 0.6767, 0.232, 0.8614], ["O", 0.3148, 0.4254, 0.7769], ["Si", 0.2195, 0.0827, 0.9326], ["Si", 0.289, 0.0588, 0.7545], ["O", 0.8106, 0.008, 0.675], ["O", 0.042, 0.476, 0.9588], ["Si", 0.6028, 0.4168, 0.8177], ["O", 0.3725, 0.1342, 0.8625], ["O", 0.2352, 0.4579, 0.918], ["O", 0.8516, 0.3717, 0.8493], ["O", 0.6251, 0.257, 0.8988], ["O", 0.0378, 0.4613, 0.7401], ["O", 0.8662, 0.7735, 0.8641], ["O", 0.564, 0.5175, 0.6416], ["Si", 0.5983, 0.2414, 0.7626], ["O", 0.3694, 0.7963, 0.6682], ["O", 0.446, 0.2726, 0.6931], ["Si", 0.3259, 0.1574, 0.6723], ["O", 0.7337, 0.2256, 0.768], ["O", 0.8378, 0.6647, 0.6449], ["O", 0.2648, 0.3738, 0.8691], ["O", 0.3452, 0.0206, 0.675], ["O", 0.5775, 0.0123, 0.6926], ["O", 0.9613, 0.1979, 0.7689], ["Si", 0.4543, 0.9682, 0.6689], ["Si", 0.3995, 0.5226, 0.8036], ["O", 0.7116, 0.3376, 0.9554], ["O", 0.5418, 0.8458, 0.9092], ["O", 0.274, 0.749, 0.9163], ["O", 0.1123, 0.7958, 0.6396], ["O", 0.5094, 0.6783, 0.7937], ["O", 0.9641, 0.4189, 0.796], ["O", 0.8133, 0.154, 0.8143], ["O", 0.4836, 0.4537, 0.7328], ["O", 0.2798, 0.5214, 0.8245], ["O", 0.2847, 0.2035, 0.7522], ["Ga", 0.4832, 0.2929, 0.8821], ["O", 0.9938, 0.7169, 0.9083], ["Si", 0.6782, 0.0104, 0.8258], ["Si", 0.1779, 0.4612, 0.6585], ["Si", 0.9597, 0.4696, 0.8744], ["O", 0.6007, 0.3449, 0.8485], ["O", 0.7589, 0.55, 0.8144], ["O", 0.6861, 0.718, 0.9181], ["Si", 0.2994, 0.9871, 0.8787], ["Ga", 0.4422, 0.7934, 0.7874], ["O", 0.1367, 0.7705, 0.9598], ["Ga", 0.1056, 0.5695, 0.7715], ["O", 0.7095, 0.3857, 0.6427], ["O", 0.8595, 0.6931, 0.9566], ["O", 0.7211, 0.5093, 0.9158], ["O", 0.534, 0.0256, 0.6387]]}, "definitions": "The barrier for holes is the channel's valence edge less the insulator's, and that for electrons is the insulator's conduction edge less the channel's. By our own rule, the glass's valence edge passes over one filled level for every 20 anions, which in oxides usually puts it 0.2 to 0.7 eV under the highest, and with nitrogen can put it further. Its conduction edge passes over up to as many empty levels that are spread over fewer than ten atoms.", "run_times": ["r²SCAN and HSE06 on the channel's crystal (4 atoms): 11 s on 16 vCPUs (Intel Xeon).", "melt, quench and vibrations of the glass with PET-MAD, 6 runs (116 atoms): 928 to 2,333 s each on 4 vCPUs (AMD EPYC, Intel Xeon).", "r²SCAN relaxation of the glass in the DFT code, 6 runs (116 atoms): 116 to 770 s each on 16 vCPUs (AMD EPYC, Intel Xeon).", "levels of the glass in the DFT code, once with HSE06 and twice with dielectric-dependent PBE0, 6 runs (116 atoms): 387 to 1,150 s each on 16 vCPUs (AMD EPYC, Intel Xeon).", "melt and quench of the insulator on the channel with PET-MAD, 10 runs (293 atoms): 918 to 1,964 s each on 16 vCPUs (AMD EPYC, Intel Xeon).", "r²SCAN relaxation of the stack in the DFT code, 10 runs (383 atoms): 296 to 545 s each on 16 vCPUs (AMD EPYC, Intel Xeon)."]}